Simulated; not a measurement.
{"material": "IrSn on diamond(111)", "family": "contacts to diamond", "design": {"semiconductor": "diamond", "face": "(111)", "contact": "IrSn", "termination": null}, "name": "IrSn on diamond(111)", "semiconductor": "diamond", "semiconductor_face": "(111)", "contact": "IrSn", "contact_structure": "relaxed from COD 1522618", "contact_space_group": "P6_3/mmc", "spin": "none, so any magnetic order is left out", "terminating_element": null, "segregated_element": null, "method": "Periodic cells of alternating semiconductor and contact, each with two interfaces and its own orientation of the contact, which takes the strain. The learned potential PET-MAD chose each cell's endings and arrangement. Our DFT code then relaxed all but the semiconductor's middle in r²SCAN (PAW, 480 eV). A barrier joins r²SCAN's Fermi level to the bulk's HSE06 band edges through the electrostatic potential in that middle, with spin–orbit coupling in the valence edge. It and the interface energy are means of the cell's two interfaces. The interface energy is against the bulk semiconductor and the strained contact, whose strain energy is the learned potential's, at the chemical potentials given, which are in the middle of any range that is left free, and against the pure element for any added atoms. That with no reservoir has each cell at the potentials that favour it least, of those that the two crystals allow. A relaxation has settled once its forces are under 0.12 eV/Å and the next step promises under 0.03 eV, or once they are under 0.35 eV/Å and two steps have gained under 0.03 eV.", "check_against_measurements": {"summary": "This method failed its comparison with measurements on such contacts. Against published hole barriers of 38 contacts on bare or terminated diamond, it was 0.62 eV off (root mean square), and 0.31 eV too high on average. The difference between two contacts or terminations was 0.66 eV off, which ties with the 0.67 eV of predicting none. Compounds and interface energies are unchecked. That comparison came before terminated faces were made to keep their order, and a rerun of most of those cases was no better. The calculated gap is 5.30 eV, against a measured 5.47 (as quoted by Baumann and Nemanich, Journal of Applied Physics 83, 2072, 1998). So these values are this method's, and aren't known to be a real contact's.", "properties": {}}, "notes": ["with one cell, the barrier is that of the arrangement found, and another search could give a different one", "every interface is clean and at 0 K; the search lets the outer 3 to 4 Å of each crystal mix, which for a reactive metal can take up most or all of the contact, as that may be only 11 Å thick", "the search is short and can miss the lowest arrangement, and the barriers have no image lowering or band bending", "the k-mesh is shifted to leave out the zone's centre, so states at a band's very edge aren't sampled; a negative barrier means that the Fermi level lies in the band, and its size is rough", "VASP supplied the band edges' small steps from the k-mesh to the true extrema, and the spin–orbit shift"], "electron_barrier_eV": 4.29, "hole_barrier_eV": 1.0, "hse06_band_gap_eV": 5.3, "interface_energy_J_per_m2": 3.38, "interface_energy_with_no_reservoir_J_per_m2": 3.45, "values_are": "means over the cells", "cells_without_a_result": 0, "barrier_standard_error_eV": 0.14, "barrier_standard_error_is": "from the 0.14 eV by which such a contact's cells usually scatter", "chemical_potentials_against_the_elements_eV": {"C": 0.0, "Ir": -0.32, "Sn": -0.32}, "cells": [{"contact_face": "(0001)", "contact_strains_percent": [-3.6, -3.6], "area_angstrom2": 38.4, "formula": "C126Ir17Sn18", "electron_barrier_eV": 4.29, "hole_barrier_eV": 1.0, "interface_energy_J_per_m2": 3.38, "k_mesh": [6, 6, 1], "largest_force_eV_per_angstrom": 0.293, "relaxation_settled": true, "thickest_mixed_layer_angstrom": 0.0, "contact_atoms": 35, "contact_atoms_over_3.6_angstrom_from_the_semiconductors": 27, "structure_from_the_learned_potential": {"lattice_angstrom": [[-1.259, 6.541, 0.0], [-5.035, -4.361, 0.0], [-0.431, 2.177, 36.057]], "species": ["Sn", "Sn", "Sn", "Ir", "Ir", "Ir", "Sn", "Sn", "Sn", "Ir", "C", "C", "C", "C", "C", "C", "C", "C", "C", "C", "C", "C", "C", "C", "C", "C", "C", "C", "C", "C", "C", "C", "C", "C", "C", "C", "C", "C", "C", "C", "C", "C", "C", "C", "C", "C", "C", "C", "C", "C", "C", "C", "C", "C", "C", "C", "C", "C", "C", "C", "C", "C", "C", "C", "C", "C", "C", "C", "C", "C", "C", "C", "C", "C", "C", "C", "C", "C", "C", "C", "C", "C", "C", "C", "C", "C", "C", "C", "C", "C", "C", "C", "C", "C", "C", "C", "C", "C", "C", "C", "C", "C", "C", "C", "C", "C", "C", "C", "C", "C", "C", "C", "C", "C", "C", "C", "C", "C", "C", "C", "C", "C", "C", "C", "C", "C", "C", "C", "C", "C", "C", "C", "C", "C", "C", "C", "Ir", "Sn", "Sn", "Sn", "Ir", "Ir", "Ir", "Sn", "Sn", "Sn", "Ir", "Ir", "Ir", "Sn", "Sn", "Sn", "Ir", "Ir", "Ir", "Sn", "Sn", "Sn", "Ir", "Ir", "Ir"], "cartesian_positions_angstrom": [[-3.75, 3.623, -14.072], [-1.257, 0.731, -13.489], [-5.015, 0.012, -13.386], [-5.14, 2.474, -12.144], [-2.818, -1.135, -12.144], [-2.064, 3.026, -12.141], [-3.271, 1.021, -10.731], [-5.008, -2.019, -10.73], [-1.741, 5.365, -10.728], [-3.763, 3.632, -10.081], [-3.742, 0.717, -8.509], [-5.04, -1.471, -8.504], [-1.252, 5.108, -8.505], [-1.244, 0.724, -8.485], [-2.551, 2.93, -8.419], [-2.501, -1.509, -8.422], [-4.974, 2.937, -8.419], [-5.004, 1.456, -8.047], [-3.768, -0.748, -8.05], [-1.254, 3.643, -8.05], [-5.028, -2.911, -8.017], [-2.497, 1.447, -8.018], [-1.246, -0.721, -8.014], [-3.76, 3.634, -7.836], [-3.773, -0.731, -6.436], [-5.018, 1.45, -6.433], [-1.247, 3.636, -6.436], [-5.025, -2.911, -6.429], [-2.504, 1.448, -6.429], [-1.25, -0.728, -6.425], [-3.763, 3.632, -6.328], [-5.025, -0.002, -5.93], [-1.246, 2.177, -5.926], [-2.51, -0.003, -5.924], [-1.246, 6.537, -5.924], [-2.499, 4.363, -5.895], [-3.775, -2.181, -5.899], [-3.762, 2.169, -5.898], [-5.03, -0.004, -4.376], [-1.255, 2.181, -4.373], [-2.511, -0.007, -4.373], [-5.025, -4.359, -4.372], [-2.503, 4.362, -4.36], [-3.775, -2.179, -4.362], [-3.769, 2.173, -4.361], [-5.031, -1.455, -3.853], [-1.249, 5.089, -3.85], [-3.77, 0.722, -3.852], [-5.028, 2.905, -3.853], [-1.251, 0.726, -3.861], [-2.506, 2.906, -3.852], [-2.51, -1.456, -3.852], [-5.036, -1.454, -2.313], [-1.259, 5.088, -2.313], [-3.777, 0.727, -2.313], [-5.036, 2.907, -2.313], [-1.259, 0.727, -2.313], [-2.518, 2.907, -2.313], [-2.518, -1.454, -2.313], [-3.777, -0.727, -1.799], [-5.036, 1.454, -1.799], [-2.518, 1.454, -1.799], [-3.777, 3.634, -1.799], [-5.036, -2.907, -1.799], [-1.259, 3.634, -1.799], [-1.259, -0.727, -1.799], [-3.777, -0.727, -0.257], [-5.036, 1.454, -0.257], [-2.518, 1.454, -0.257], [-3.777, 3.634, -0.257], [-5.036, -2.907, -0.257], [-1.259, 3.634, -0.257], [-1.259, -0.727, -0.257], [-2.518, 0.0, 0.257], [-3.777, 2.18, 0.257], [-1.259, 2.18, 0.257], [-2.518, 4.361, 0.257], [-3.777, -2.18, 0.257], [-5.036, 0.0, 0.257], [-1.259, 6.541, 0.257], [-2.518, 0.0, 1.799], [-3.777, 2.18, 1.799], [-1.259, 2.18, 1.799], [-2.518, 4.361, 1.799], [-3.777, -2.18, 1.799], [-5.036, 0.0, 1.799], [-1.259, 6.541, 1.799], [-1.259, 0.727, 2.313], [-2.518, 2.907, 2.313], [-5.036, -1.454, 2.313], [-1.259, 5.088, 2.313], [-2.518, -1.454, 2.313], [-3.777, 0.727, 2.313], [-5.036, 2.907, 2.313], [-1.258, 0.723, 3.863], [-2.519, 2.906, 3.854], [-5.038, -1.455, 3.852], [-1.257, 5.085, 3.852], [-2.515, -1.459, 3.85], [-3.776, 0.726, 3.849], [-5.035, 2.909, 3.85], [-1.265, 3.63, 4.358], [-3.772, -0.733, 4.356], [-5.034, 1.46, 4.355], [-5.034, -2.905, 4.366], [-3.774, 3.632, 4.372], [-1.257, -0.732, 4.366], [-2.52, 1.452, 4.367], [-1.266, 3.629, 5.893], [-3.77, -0.734, 5.892], [-5.032, 1.459, 5.889], [-5.032, -2.908, 5.917], [-2.518, 1.455, 5.922], [-1.257, -0.729, 5.918], [-3.771, 3.63, 5.927], [-5.032, -0.002, 6.331], [-2.519, -0.003, 6.423], [-5.032, -4.366, 6.425], [-3.78, 2.177, 6.44], [-1.257, 2.174, 6.429], [-2.517, 4.355, 6.439], [-3.766, -2.184, 6.429], [-5.036, 0.001, 7.843], [-2.511, -0.003, 8.011], [-0.008, -0.006, 8.011], [-1.261, 2.167, 8.014], [-3.792, 2.171, 8.05], [-2.505, 4.34, 8.049], [-3.768, -2.166, 8.043], [-5.038, -1.402, 8.424], [-1.212, 5.057, 8.425], [-3.82, 0.694, 8.426], [-1.257, 0.724, 8.48], [-5.061, 2.911, 8.507], [-2.512, 2.879, 8.507], [-2.494, -1.444, 8.508], [-5.039, -0.002, 10.092], [-2.015, 2.619, 10.733], [-2.527, -0.893, 10.731], [-5.52, 2.615, 10.737], [-3.655, 1.152, 12.149], [-4.715, -1.771, 12.154], [-1.697, 4.969, 12.15], [-3.779, 3.619, 13.391], [-1.24, 0.722, 13.499], [-5.046, 0.015, 14.083], [-4.508, -2.288, 15.109], [-2.292, 5.057, 15.113], [-3.262, 1.582, 15.106], [-5.494, 2.078, 16.498], [-1.573, 2.915, 16.591], [-2.996, -0.646, 16.64], [-4.562, -2.306, 18.03], [-2.094, 5.085, 18.03], [-3.407, 1.575, 18.034], [-3.732, 3.734, 19.566], [-4.969, -0.082, 19.428], [-1.359, 0.714, 19.473], [-4.706, -2.313, 20.954], [-1.903, 5.109, 20.951], [-3.456, 1.557, 20.954]]}, "structure_relaxed_in_r2scan": {"lattice_angstrom": [[-1.259, 6.541, 0.0], [-5.035, -4.361, 0.0], [-0.346, 2.179, 36.173]], "species": ["Sn", "Sn", "Sn", "Ir", "Ir", "Ir", "Sn", "Sn", "Sn", "Ir", "C", "C", "C", "C", "C", "C", "C", "C", "C", "C", "C", "C", "C", "C", "C", "C", "C", "C", "C", "C", "C", "C", "C", "C", "C", "C", "C", "C", "C", "C", "C", "C", "C", "C", "C", "C", "C", "C", "C", "C", "C", "C", "C", "C", "C", "C", "C", "C", "C", "C", "C", "C", "C", "C", "C", "C", "C", "C", "C", "C", "C", "C", "C", "C", "C", "C", "C", "C", "C", "C", "C", "C", "C", "C", "C", "C", "C", "C", "C", "C", "C", "C", "C", "C", "C", "C", "C", "C", "C", "C", "C", "C", "C", "C", "C", "C", "C", "C", "C", "C", "C", "C", "C", "C", "C", "C", "C", "C", "C", "C", "C", "C", "C", "C", "C", "C", "C", "C", "C", "C", "C", "C", "C", "C", "C", "C", "Ir", "Sn", "Sn", "Sn", "Ir", "Ir", "Ir", "Sn", "Sn", "Sn", "Ir", "Ir", "Ir", "Sn", "Sn", "Sn", "Ir", "Ir", "Ir", "Sn", "Sn", "Sn", "Ir", "Ir", "Ir"], "cartesian_positions_angstrom": [[-3.772, 3.604, -14.089], [-1.313, 0.723, -13.522], [-5.065, 0.02, -13.439], [-5.25, 2.424, -12.241], [-2.912, -1.068, -12.234], [-2.002, 2.997, -12.237], [-3.377, 1.049, -10.715], [-5.011, -2.037, -10.684], [-1.8, 5.321, -10.7], [-3.787, 3.632, -10.176], [-3.769, 0.713, -8.502], [-5.062, -1.457, -8.494], [-1.261, 5.11, -8.501], [-1.26, 0.731, -8.444], [-2.586, 2.945, -8.44], [-2.526, -1.522, -8.437], [-4.976, 2.944, -8.436], [-5.024, 1.462, -8.044], [-3.786, -0.743, -8.048], [-1.281, 3.649, -8.046], [-5.034, -2.908, -8.017], [-2.522, 1.459, -8.031], [-1.269, -0.725, -8.023], [-3.782, 3.637, -7.816], [-3.78, -0.727, -6.441], [-5.032, 1.456, -6.44], [-1.264, 3.64, -6.44], [-5.035, -2.907, -6.42], [-2.517, 1.459, -6.422], [-1.262, -0.725, -6.424], [-3.777, 3.638, -6.34], [-5.037, 0.002, -5.935], [-1.26, 2.187, -5.929], [-2.519, 0.001, -5.934], [-1.26, 6.54, -5.931], [-2.514, 4.367, -5.896], [-3.783, -2.173, -5.898], [-3.778, 2.18, -5.897], [-5.034, 0.002, -4.375], [-1.26, 2.182, -4.371], [-2.516, -0.001, -4.375], [-5.032, -4.362, -4.374], [-2.512, 4.364, -4.357], [-3.782, -2.173, -4.359], [-3.779, 2.174, -4.358], [-5.039, -1.448, -3.858], [-1.253, 5.087, -3.857], [-3.775, 0.723, -3.859], [-5.039, 2.91, -3.852], [-1.257, 0.726, -3.866], [-2.517, 2.905, -3.851], [-2.517, -1.449, -3.851], [-5.036, -1.454, -2.313], [-1.259, 5.088, -2.313], [-3.777, 0.727, -2.313], [-5.036, 2.907, -2.313], [-1.259, 0.727, -2.313], [-2.518, 2.907, -2.313], [-2.518, -1.454, -2.313], [-3.777, -0.727, -1.799], [-5.036, 1.454, -1.799], [-2.518, 1.454, -1.799], [-3.777, 3.634, -1.799], [-5.036, -2.907, -1.799], [-1.259, 3.634, -1.799], [-1.259, -0.727, -1.799], [-3.777, -0.727, -0.257], [-5.036, 1.454, -0.257], [-2.518, 1.454, -0.257], [-3.777, 3.634, -0.257], [-5.036, -2.907, -0.257], [-1.259, 3.634, -0.257], [-1.259, -0.727, -0.257], [-2.518, 0.0, 0.257], [-3.777, 2.18, 0.257], [-1.259, 2.18, 0.257], [-2.518, 4.361, 0.257], [-3.777, -2.18, 0.257], [-5.036, 0.0, 0.257], [-1.259, 6.541, 0.257], [-2.518, 0.0, 1.799], [-3.777, 2.18, 1.799], [-1.259, 2.18, 1.799], [-2.518, 4.361, 1.799], [-3.777, -2.18, 1.799], [-5.036, 0.0, 1.799], [-1.259, 6.541, 1.799], [-1.259, 0.727, 2.313], [-2.518, 2.907, 2.313], [-5.036, -1.454, 2.313], [-1.259, 5.088, 2.313], [-2.518, -1.454, 2.313], [-3.777, 0.727, 2.313], [-5.036, 2.907, 2.313], [-1.259, 0.728, 3.864], [-2.521, 2.905, 3.858], [-5.032, -1.456, 3.852], [-1.262, 5.092, 3.851], [-2.516, -1.456, 3.859], [-3.772, 0.728, 3.853], [-5.033, 2.91, 3.857], [-1.262, 3.632, 4.355], [-3.769, -0.73, 4.36], [-5.036, 1.459, 4.362], [-5.032, -2.907, 4.376], [-3.776, 3.634, 4.376], [-1.258, -0.727, 4.374], [-2.518, 1.454, 4.376], [-1.261, 3.633, 5.894], [-3.772, -0.732, 5.897], [-5.034, 1.46, 5.902], [-5.033, -2.907, 5.935], [-2.52, 1.456, 5.931], [-1.257, -0.731, 5.934], [-3.774, 3.638, 5.936], [-5.034, 0.001, 6.344], [-2.52, 0.001, 6.42], [-5.037, -4.362, 6.426], [-3.779, 2.184, 6.442], [-1.256, 2.182, 6.422], [-2.511, 4.356, 6.443], [-3.774, -2.178, 6.442], [-5.031, 0.002, 7.82], [-2.516, 0.001, 8.017], [0.004, -0.002, 8.033], [-1.25, 2.179, 8.024], [-3.785, 2.175, 8.046], [-2.496, 4.351, 8.048], [-3.765, -2.165, 8.051], [-5.026, -1.382, 8.438], [-1.192, 5.054, 8.44], [-3.832, 0.692, 8.435], [-1.256, 0.723, 8.448], [-5.042, 2.92, 8.506], [-2.514, 2.891, 8.504], [-2.49, -1.448, 8.497], [-5.025, 0.007, 10.176], [-1.976, 2.676, 10.701], [-2.543, -0.867, 10.686], [-5.436, 2.588, 10.718], [-3.562, 1.213, 12.244], [-4.643, -1.836, 12.235], [-1.776, 5.002, 12.239], [-3.747, 3.617, 13.437], [-1.206, 0.734, 13.527], [-5.041, 0.031, 14.091], [-4.471, -2.262, 15.153], [-2.265, 5.062, 15.183], [-3.216, 1.55, 15.165], [-5.452, 2.082, 16.538], [-1.537, 2.917, 16.641], [-2.959, -0.652, 16.713], [-4.535, -2.303, 18.087], [-2.064, 5.085, 18.087], [-3.364, 1.581, 18.087], [-3.711, 3.732, 19.641], [-4.941, -0.069, 19.46], [-1.325, 0.715, 19.53], [-4.69, -2.272, 21.009], [-1.86, 5.112, 20.992], [-3.424, 1.535, 21.021]]}}], "notes_on_the_results": {"notes": ["the search could add or remove atoms at the chemical potentials given, as if from a reservoir, and the interface energy includes what that gained; had the two crystals been their only source, with pure elements left over, the same cells would give 3.45 J/m², or less if those elements reacted in turn"]}, "run_times": ["structure search with the learned potential PET-MAD, 2 runs (161 to 218 atoms): 911 to 1,500 s each on 16 vCPUs (AMD EPYC, Intel Xeon).", "r²SCAN relaxation in our DFT code (161 atoms): 287 s on 16 vCPUs (AMD EPYC).", "r²SCAN single point in our DFT code (161 atoms): 688 s on 16 vCPUs (AMD EPYC)."]}